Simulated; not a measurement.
{"series": "Guests in place of Hf at the (-111) twin boundary of HfO2 (monoclinic)", "what_changes": "the guest or its charge", "about": "These values are gathered from the members' own records, and the series may have further members that aren't given here. A pair of members is compared in the methods that have both. The methods disagree on it if two put it in opposite orders, each by more than any stated margin, and it's otherwise too close to tell if one is within that margin. Signs are counted likewise. A percentage is null where the mean size is within the margin. Agreement between methods doesn't show that they're right.", "quantities": [{"quantity": "segregation energy, in eV: the guest's lowest form at the boundary less its lowest in the bulk, so negative where it's bound", "methods_and_checks": ["r²SCAN relaxations, from a learned potential's search, with the other methods as single points on those structures, scaled to their own lattices. They're at 0 K, with one guest in a small periodic cell. DD-PBE0 is the dielectric-dependent hybrid, with 22.0% of exact exchange, from r²SCAN's ε∞ of the crystal. A guest is kept to its named sort of site, in the bulk too, though it may prefer another. In our tests on 5 cases in oxides, twice the area moved the lowest segregation energy by 0.07 eV on average (12% of the mean size, and at most 0.29 eV). Harder searches on other potentials found a form over 0.05 eV lower, in the bulk or at the boundary, in none of 12 random cases. Our segregation energies in oxides have no lab check, as we found no usable measurement."], "members": [{"member": "Al in place of Hf, at charge -1", "note": "The cell's two grains differ in potential. The zero is in the one at smaller z, and against the other every segregation energy would change by about -0.1 eV.", "r²SCAN": -0.6, "HSE06": -0.65, "DD-PBE0": -0.64, "PBEsol": -0.52}, {"member": "Si in place of Hf, at charge 0", "r²SCAN": -1.47, "HSE06": -1.54, "DD-PBE0": -1.53, "PBEsol": -1.17}, {"member": "Y in place of Hf, at charge -1", "note": "The cell's two grains differ in potential. The zero is in the one at smaller z, and against the other every segregation energy would change by about -0.1 eV.", "r²SCAN": -0.7, "HSE06": -0.68, "DD-PBE0": -0.68, "PBEsol": -0.61}, {"member": "Zr in place of Hf, at charge 0", "r²SCAN": -0.11, "HSE06": -0.1, "DD-PBE0": -0.1, "PBEsol": -0.08}, {"member": "La in place of Hf, at charge -1", "note": "The cell's two grains differ in potential. The zero is in the one at smaller z, and against the other every segregation energy would change by about -0.1 eV.", "r²SCAN": -1.26, "HSE06": -1.23, "DD-PBE0": -1.23, "PBEsol": -1.11}], "agreement": {"margin": 0.05, "all methods": {"on_each_member's_sign": {"agree": 5, "disagree": 0}, "on_each_pair's_order": {"agree": 9, "disagree": 0, "too_close_to_tell": 1}}, "HSE06 against r²SCAN": {"on_each_member's_sign": {"agree": 5, "disagree": 0}, "on_each_pair's_order": {"agree": 9, "disagree": 0, "too_close_to_tell": 1}, "mean_difference": -0.012, "mean_absolute_difference_as_percent_of_the_mean_size": 4.3, "mean_absolute_difference_in_changes_between_members_as_percent_of_their_mean_size": 8.0}, "DD-PBE0 against r²SCAN": {"on_each_member's_sign": {"agree": 5, "disagree": 0}, "on_each_pair's_order": {"agree": 9, "disagree": 0, "too_close_to_tell": 1}, "mean_difference": -0.008, "mean_absolute_difference_as_percent_of_the_mean_size": 3.9, "mean_absolute_difference_in_changes_between_members_as_percent_of_their_mean_size": 7.1}, "PBEsol against r²SCAN": {"on_each_member's_sign": {"agree": 5, "disagree": 0}, "on_each_pair's_order": {"agree": 10, "disagree": 0}, "mean_difference": 0.13, "mean_absolute_difference_as_percent_of_the_mean_size": 15.7, "mean_absolute_difference_in_changes_between_members_as_percent_of_their_mean_size": 18.0}}}, {"quantity": "change in the ideal work of separation, in eV for each guest, when the boundary is parted into two free faces, with the guest in its lowest form on or just under either face", "methods_and_checks": ["r²SCAN relaxations, from a learned potential's search, with the other methods as single points on those structures, scaled to their own lattices. They're at 0 K, with one guest in a small periodic cell. DD-PBE0 is the dielectric-dependent hybrid, with 22.0% of exact exchange, from r²SCAN's ε∞ of the crystal. A guest is kept to its named sort of site, in the bulk too, though it may prefer another. In our tests on 5 cases in oxides, twice the area moved the lowest segregation energy by 0.07 eV on average (12% of the mean size, and at most 0.29 eV). Harder searches on other potentials found a form over 0.05 eV lower, in the bulk or at the boundary, in none of 12 random cases. Too few measurements could be compared to pass or fail our changes to cohesion in oxides. r²SCAN had the wrong sign for the only guest with a value, which loose tests find to strengthen Al₂O₃'s boundaries."], "members": [{"member": "Si in place of Hf, at charge 0", "r²SCAN": 0.04, "HSE06": 0.08, "DD-PBE0": 0.08, "PBEsol": -0.02}, {"member": "Zr in place of Hf, at charge 0", "r²SCAN": -0.01, "HSE06": 0.0, "DD-PBE0": 0.0, "PBEsol": -0.01}], "agreement": {"margin": 0.05, "all methods": {"on_each_member's_sign": {"agree": 0, "disagree": 0, "too_close_to_tell": 2}, "on_each_pair's_order": {"agree": 0, "disagree": 0, "too_close_to_tell": 1}}, "HSE06 against r²SCAN": {"on_each_member's_sign": {"agree": 0, "disagree": 0, "too_close_to_tell": 2}, "on_each_pair's_order": {"agree": 0, "disagree": 0, "too_close_to_tell": 1}, "mean_difference": 0.025, "mean_absolute_difference_as_percent_of_the_mean_size": null, "mean_absolute_difference_in_changes_between_members_as_percent_of_their_mean_size": null}, "DD-PBE0 against r²SCAN": {"on_each_member's_sign": {"agree": 0, "disagree": 0, "too_close_to_tell": 2}, "on_each_pair's_order": {"agree": 0, "disagree": 0, "too_close_to_tell": 1}, "mean_difference": 0.025, "mean_absolute_difference_as_percent_of_the_mean_size": null, "mean_absolute_difference_in_changes_between_members_as_percent_of_their_mean_size": null}, "PBEsol against r²SCAN": {"on_each_member's_sign": {"agree": 0, "disagree": 0, "too_close_to_tell": 2}, "on_each_pair's_order": {"agree": 0, "disagree": 0, "too_close_to_tell": 1}, "mean_difference": -0.03, "mean_absolute_difference_as_percent_of_the_mean_size": null, "mean_absolute_difference_in_changes_between_members_as_percent_of_their_mean_size": null}}}]}